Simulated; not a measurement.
{"material": "amorphous Al₅₂B₄₈ oxynitride with 49% N", "nominal_atomic_percent": {"Al": 23.58, "B": 21.77, "N": 26.78, "O": 27.87}, "how_its_cells_were_made": "The learned potential PET-MAD-S 1.6 cooled 6 melts of about 97 atoms (starting temperature 3400 to 4000 K) at 95 to 110 K/ps, with its pressure corrected to DFT's, to 45% of their starting temperature, and then to 300 K in a few ps. VASP, in r²SCAN+rVV10 without spin, then relaxed each glass's atoms and volume at 0 K. Springs kept the hot anions from pairing. So fast a quench leaves more disorder than a real glass has, and the composition may really crystallise or unmix.", "cell": "Number 2 of 6. One cell's values scatter about the glass's.", "atoms_in_the_cell": {"Al": 23, "B": 21, "N": 26, "O": 27}, "structure": {"method": "A learned potential's quench, last relaxed in r²SCAN+rVV10 by our DFT code.", "cubic_cell_side_angstrom": 10.046, "positions_angstrom": {"Al": [[3.56, 8.3, 3.82], [8.26, 3.57, 3.1], [4.79, 1.89, 10.03], [4.46, 6.72, 1.82], [6.89, 0.91, 4.75], [3.25, 9.47, 9.26], [3.7, 1.45, 4.07], [2.24, 2.46, 9.1], [2.1, 3.09, 6.2], [9.37, 1.19, 2.7], [4.98, 2.36, 7.1], [6.35, 1.24, 2.15], [9.54, 8.01, 3.71], [3.84, 3.57, 1.8], [0.36, 0.27, 5.63], [6.61, 8.52, 3.32], [2.48, 8.12, 6.6], [7.18, 5.18, 5.41], [7.47, 6.31, 1.62], [1.4, 3.6, 3.11], [9.67, 7.64, 7.01], [4.95, 6.79, 6.53], [0.12, 5.38, 4.85]], "B": [[1.07, 0.33, 0.69], [1.76, 6.28, 2.75], [2.85, 5.26, 7.43], [0.75, 4.14, 8.8], [5.72, 4.73, 3.23], [9.02, 5.08, 7.37], [1.76, 7.29, 8.83], [7.48, 8.05, 5.68], [6.93, 8.29, 8.25], [2.21, 8.19, 1.25], [4.52, 4.15, 5.49], [6.2, 4.15, 9.27], [0.14, 2.56, 0.91], [8.6, 4.78, 9.71], [7.55, 0.47, 9.38], [5.74, 6.65, 9.36], [6.47, 8.71, 0.59], [1.51, 9.75, 3.11], [7.84, 1.34, 6.96], [7.23, 2.44, 9.21], [2.68, 0.75, 7.15]], "N": [[1.96, 4.08, 7.84], [2.57, 7.85, 9.94], [5.8, 7.4, 8.15], [5.71, 4.4, 4.63], [2.72, 9.92, 3.85], [3.15, 9.53, 7.45], [7.16, 9.12, 9.44], [4.1, 5.08, 6.53], [4.65, 5.05, 2.38], [9.56, 4.8, 8.62], [0.77, 3.21, 9.87], [7.97, 1.39, 8.37], [9.89, 3.09, 2.33], [1.61, 1.35, 6.41], [7.53, 3.83, 9.72], [0.69, 6.62, 3.64], [7.73, 1.78, 3.29], [6.96, 9.18, 4.93], [1.52, 9.36, 1.65], [2.75, 7.32, 2.34], [3.91, 2.79, 5.54], [2.54, 6.63, 7.73], [6.01, 7.27, 0.67], [5.78, 2.83, 8.73], [0.15, 9.9, 3.74], [9.98, 1.11, 0.99]], "O": [[3.43, 3.03, 0.18], [6.55, 6.85, 5.62], [3.48, 1.76, 7.93], [7.05, 4.84, 2.58], [4.59, 0.17, 0.02], [8.8, 7.6, 5.27], [8.75, 0.96, 6.02], [8.03, 7.56, 2.75], [7.11, 1.38, 0.34], [5.36, 0.94, 3.74], [0.46, 7.64, 8.59], [1.22, 3.96, 4.86], [5.25, 2.45, 1.61], [5.09, 7.75, 3.14], [7.89, 8.31, 7.22], [2.84, 2.59, 2.94], [8.66, 5.81, 0.53], [0.83, 8.66, 6.17], [1.92, 0.66, 9.68], [8.61, 4.59, 4.52], [3.74, 7.64, 5.45], [7.75, 4.81, 7.01], [1.97, 5.01, 2.27], [9.89, 5.83, 6.54], [5.47, 5.29, 9.33], [6.55, 9.47, 1.78], [6.56, 1.69, 6.36]]}}, "density": {"method": "The volume that VASP's r²SCAN+rVV10 gave after the learned potential's quench.", "known_error": "It was 4% from the measured density (root mean square) in 45 oxide glasses and dense films.", "g_per_cm3": 2.69}, "thermal_conductivity": {"method": "Calculated by the harmonic theory of Allen and Feldman, in r²SCAN+rVV10 without spin, by our plane-wave PAW DFT code. That relaxed the cell's atoms again at its volume, to 0.003 eV/Å, and found its force constants by perturbation theory, at 500 eV and Γ. They were interpolated to 4×4×4 wavevectors, with the long-ranged forces of the Born charges. A mode's diffusivity sums its couplings to the others by the heat flux, and we gave that sum's delta function a Gaussian's standard deviation of 2 meV, which is four spacings of the lower half of the modes. The modes have Bose–Einstein statistics, and the structure is frozen at every temperature. Anharmonicity, the long free paths of sound waves, any electrons' heat and a film's interfaces are left out.", "known_error": "It usually reads low, and it failed its check on films. For about 55 bulk oxide glasses at room temperature, it gave a median 0.8 of the measured value, and 0.65 to 1.1 for eight in ten. About a quarter of those were measured as diffusivities, which we multiplied by our own heat capacities. For 19 oxide and nitride films the median was 0.8 too, but that range was 0.5 to 1.6, and it predicted the changes between one laboratory's films no better than assuming none. In–Zn and In–Ga–Zn oxides read 0.45 to 0.75, and no oxide of Hf or Zr could be checked. Other temperatures are nearly unchecked, and the cold values can be much lower still, as Si₃N₄'s was at 100 K.", "cautions": ["Some of these results are doubtful; see the notes after them."], "at_300_k_w_per_m_k": 1.22, "along_x_y_and_z_at_300_k_w_per_m_k": [1.21, 1.2, 1.23], "by_temperature_w_per_m_k": {"100 K": 0.466, "150 K": 0.731, "200 K": 0.937, "250 K": 1.09, "300 K": 1.22, "400 K": 1.38, "500 K": 1.49, "600 K": 1.55}, "notes_on_the_results": {"cautions": ["In this cell, halving or doubling the Gaussian changes the value at 100 K by 10%."]}}, "dielectric_response": {"method": "Perturbation theory in r²SCAN+rVV10 by our DFT code, on a shifted 2×2×2 mesh, with the ions' part from the harmonic modes at Γ. One soft mode can dominate that part in a cell.", "known_error": "These weren't themselves checked against measurements. In 356 oxide cells both constants were a median 2% above those of a method in VASP, whose static constant erred by about 25% against measured oxides. That one was 1.6 to 1.8 times too high for five of nine films with much La or Zr, and only 0.4 to 0.6 of the four highest measured constants, those of Nb₂O₅, SrTa₂O₆, LaLuO₃ and a bismuth borate.", "electronic_dielectric_constant": 3.27, "static_dielectric_constant": 7.24, "mean_born_charges_e": {"Al": 2.76, "B": 2.08, "N": -2.14, "O": -1.9}}, "run_times": ["r²SCAN+rVV10 relaxation, perturbation theory with a field and Allen–Feldman sums in our DFT code (97 atoms): 311 s on 16 vCPUs (AMD EPYC)."]}